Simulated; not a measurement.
{"formula": "V6AuGa", "space_group": "Pm-3", "property": "Bader charges", "method": {"name": "r²SCAN, with Bader's analysis of the density", "program": "our DFT code", "known_error": "In our tests on over 100 crystals, our DFT code's and VASP's mean charges of an element differed by 0.01 e in the median, and by about 0.3 e at most, in perchlorates, where our DFT code's match a calculation with all the electrons."}, "notes": ["A Bader charge is not an oxidation state: in a salt it's usually smaller, and in an alloy it also counts how the atoms share the space.", "Our own script averages the atoms' charges, and gives any maximum of the density on a bond between two like atoms of a non-metal or metalloid to those atoms.", "Electrons between the atoms, as in an electride, count as an atom's unless the density has a maximum there.", "The values leave out spin–orbit coupling.", "The remaining notes are on the crystal's structure and ground state.", "r²SCAN can give a metal moments that are too large, or that the real one lacks, and can choose the wrong order."], "caution": "The crystal's structure or ground state is in some doubt; see the notes after the results.", "structure": {"cell": {"a": 4.845}, "sites": [["V", "6f", 0.2522, 0, 0.5], ["Au", "1a", 0, 0, 0], ["Ga", "1b", 0.5, 0.5, 0.5]], "relaxed_in": "r²SCAN", "starting_structure": "a calculated one from the Open Quantum Materials Database"}, "values": {"mean_charges_e": {"V": 0.54, "Au": -2.05, "Ga": -1.18}, "mean_basin_volumes_Å3": {"V": 12.2, "Au": 22.5, "Ga": 18.1}}, "ground_state": {"method": "r²SCAN", "program": "our DFT code", "energy_above_hull_meV_per_atom": 16, "magnetic_order": "antiferromagnetic"}, "notes_on_the_results": {"notes": ["The remaining notes are on the crystal's structure and ground state.", "In its magnetic order, a distortion strains the crystal by up to 1.1% and shifts atoms by up to 0.03 Å, which is averaged out in the structure that is given."]}, "run_times": {"this_property": ["Our DFT code, r²SCAN single point with Bader charges (8 atoms, 864 k-points, spin-polarised): 57 s on 16 vCPUs (AMD EPYC)."]}}